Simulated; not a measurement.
{"formula": "Ag2Zn4Al", "space_group": "R-3m", "property": "optical response and colour of a metal", "method": {"name": "r²SCAN", "program": "dft", "known_error": "In our tests on 21 metals, its reflectance near 633 nm missed the measured one by 4 percentage points in the median, but by 19 to 28 in copper, TiN and AuAl₂, and in an earlier test by 38 in VN."}, "notes": ["The spectrum is that of independent particles, without local fields or spin–orbit coupling. The free electrons' damping isn't calculated, but taken as 0.1 eV. The transitions between bands are smeared by 0.1 eV, and their lifetimes, which would smooth peaks and dips, are left out.", "A reflectance is a flat surface's at normal incidence, and the colour is that of its mirror reflection in daylight. They and ε are means over polarisations. The film is free-standing and has that mean ε, and the sunlight is AM1.5G. The sphere is far smaller than the wavelength, and a value for a range is a mean over photon energy. The dip is the lowest clear local minimum from 390 to 750 nm, and its place is only rough.", "r²SCAN puts the filled d bands of Ag too high, so any transitions from them begin too low, in a true metal by some tenths of an eV.", "The lowest plasmon is taken as the first energy at which ε₁ rises through zero with an ε₂ under 2, or under 5 if that zero is sharp. The strongest peak of energy loss can lie far higher. Over 8 eV ε₁ often grazes zero, so the plasmon can be many eV wide, and another zero could have counted. Its energy hasn't been tested against measurement."], "structure": {"cell": {"a": 2.811, "c": 48.61}, "sites": [["Ag", "6c", 0, 0, 0.2345], ["Zn", "6c", 0, 0, 0.1447], ["Zn", "6c", 0, 0, 0.2881], ["Al", "3a", 0, 0, 0]], "relaxed_in": "r²SCAN", "starting_structure": "a calculated one from the Alexandria database"}, "values": {"unscreened_plasma_energy_of_free_electrons_eV": 7.43, "least_unscreened_plasma_energy_over_polarisations_eV": 7.0, "polarisation_of_plasmon_and_onset": "along c", "lowest_plasmon_eV": 11.25, "interband_onset_eV": null, "reflectance_percent": {"450 nm": 82, "550 nm": 84, "633 nm": 86, "650 nm": 87}, "permittivity_at_633_nm": {"ε1": -32, "ε2": 17}, "dip_in_reflectance": {"wavelength_nm": 440, "reflectance_percent": 81}, "interband_ε2": {"0.5 eV": 128, "0.75 eV": 144, "1 eV": 105, "1.25 eV": 62, "1.5 eV": 33, "2 eV": 16, "3 eV": 7.7, "5 eV": 2.1}, "plasmonic_quality_−ε1/ε2_at_633_nm": 2.0, "colour_CIELAB": {"L*": 94, "a*": 0, "b*": 1, "C*": 1}, "sunlight_absorbed_by_an_opaque_piece_percent": 14, "daylight_through_a_10_nm_film_percent": 16, "width_of_hyperbolic_range_eV": 0.0, "absorption_of_a_small_sphere_in_water_um2_per_um3": {"400 to 700 nm": 6.1, "700 to 1350 nm": 1.1}, "mean_interband_ε2_from_800_to_2500_nm": 93}, "ground_state": {"method": "r²SCAN", "program": "dft", "energy_above_hull_meV_per_atom": 117, "magnetic_order": "none"}, "notes_on_the_results": {"notes": ["The free electrons' plasma energy is 7.43 eV (7.0 across c and 8.2 along c). The plasmon is given for light polarised along c, where the crystal conducts best. With the transitions between bands, the lowest plasmon lies at 11.25 eV, where that polarisation's ε₁ rises through zero and ε₂, with the free electrons' part, is 0.95.", "For light polarised along c, the ε₂ of the transitions between bands is already over 1 at 0.3 eV, the lowest energy that is looked at, so no onset is given. A clear window, in which it stays under 1 just above the plasmon, is looked for only where the plasmon lies under 5 eV.", "At 633 nm, depending on the polarisation, it reflects 88% across c and 81% along c, a contrast of 8 points by the unrounded values.", "The absorption of a small sphere of it in water has no strong, clear peak between 0.5 and 5 eV, but rises to 179 μm² per μm³ by 5 eV. The sphere's plasmon needs ε₁ near −3.5 and a small ε₂."]}, "run_times": {"this_property": ["r²SCAN single point with independent-particle optics (7 atoms, 625 k-points, 80 bands, k·p interpolation between the k-points): 65 s on 4 vCPUs (AMD EPYC)."]}}